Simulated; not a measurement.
{"formula": "Mg(H2PO4)2·2H2O", "space_group": "P2_1/c", "property": "electric field gradients and quadrupole couplings", "method": {"name": "r²SCAN+rVV10", "program": "dft", "known_error": "In our tests on 74 crystals, 83 quadrupole couplings of various elements lay typically 10% from the measured ones, and within 25% four times in five, though small ones can be far off."}, "notes": ["The gradients are for atoms at rest. Vzz is the tensor's principal value of largest size. A coupling is the size of eQVzz/h, for the isotope's tabulated quadrupole moment Q (Stone, IAEA, INDC(NDS)-0833, 2021). A site's number counts its element's sites in the structure's order.", "Our tests had no ²H. Where water or a CH₃, NH₃ or NH₄ group turns, a measured coupling is an average, and can be far smaller.", "The remaining notes are on the crystal's structure and ground state.", "The gap in r²SCAN+rVV10 is typically 20 to 30% too narrow, by our tests."], "caution": "Some of these results are doubtful; see the notes after them.", "structure": {"cell": {"a": 5.225, "b": 9.89, "c": 8.53, "beta": 123.78}, "sites": [["Mg", "2a", 0, 0, 0], ["H", "4e", 0.1164, 0.2182, 0.5046], ["H", "4e", 0.4021, 0.5759, 0.3361], ["H", "4e", 0.4153, 0.0465, 0.7287], ["H", "4e", 0.4659, 0.6125, 0.1055], ["P", "4e", 0.1019, 0.714, 0.8425], ["O", "4e", 0.0069, 0.163, 0.8519], ["O", "4e", 0.1288, 0.1614, 0.6063], ["O", "4e", 0.1246, 0.6336, 0.3622], ["O", "4e", 0.4229, 0.6471, 0.9834], ["O", "4e", 0.4681, 0.0355, 0.2036]], "relaxed_in": "r²SCAN+rVV10", "starting_structure": "a calculated one from the Materials Project"}, "values": {"sites": {"Mg": {"Vzz_1e21_V_per_m2": 0.26, "asymmetry": 0.36, "Vzz_axis": "at 81° to its shortest bond (to O)", "isotope": "25Mg", "quadrupole_coupling_size_MHz": 1.25, "highest_NQR_line_MHz": 0.365}, "H1": {"Vzz_1e21_V_per_m2": 2.6, "asymmetry": 0.1, "isotope": "2H", "quadrupole_coupling_size_MHz": 0.18, "highest_NQR_line_MHz": 0.139}, "H2": {"Vzz_1e21_V_per_m2": 2.88, "asymmetry": 0.11, "isotope": "2H", "quadrupole_coupling_size_MHz": 0.199, "highest_NQR_line_MHz": 0.155}, "H3": {"Vzz_1e21_V_per_m2": 3.24, "asymmetry": 0.1, "isotope": "2H", "quadrupole_coupling_size_MHz": 0.224, "highest_NQR_line_MHz": 0.173}, "H4": {"Vzz_1e21_V_per_m2": 2.86, "asymmetry": 0.1, "isotope": "2H", "quadrupole_coupling_size_MHz": 0.197, "highest_NQR_line_MHz": 0.153}, "P": {"Vzz_1e21_V_per_m2": 3.53, "asymmetry": 0.97}, "O1": {"Vzz_1e21_V_per_m2": 8.69, "asymmetry": 0.21, "isotope": "17O", "quadrupole_coupling_size_MHz": 5.38, "highest_NQR_line_MHz": 1.6}, "O2": {"Vzz_1e21_V_per_m2": 10.9, "asymmetry": 0.97, "isotope": "17O", "quadrupole_coupling_size_MHz": 6.72, "highest_NQR_line_MHz": 1.79}, "O3": {"Vzz_1e21_V_per_m2": 8.41, "asymmetry": 0.41, "isotope": "17O", "quadrupole_coupling_size_MHz": 5.2, "highest_NQR_line_MHz": 1.51}, "O4": {"Vzz_1e21_V_per_m2": 12.4, "asymmetry": 0.75, "isotope": "17O", "quadrupole_coupling_size_MHz": 7.67, "highest_NQR_line_MHz": 2.11}, "O5": {"Vzz_1e21_V_per_m2": -11.0, "asymmetry": 0.83, "isotope": "17O", "quadrupole_coupling_size_MHz": 6.84, "highest_NQR_line_MHz": 1.86}}}, "ground_state": {"method": "r²SCAN+rVV10", "program": "dft", "energy_above_hull_meV_per_atom": 0, "magnetic_order": "none"}, "notes_on_the_results": {"notes": ["Where the asymmetry is near 1, Vzz's sign and axis say little."]}, "run_times": {"this_property": ["r²SCAN+rVV10 single point with electric field gradients (42 atoms, 108 k-points): 10 s on 16 vCPUs (AMD EPYC)."]}}